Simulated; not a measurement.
{"formula": "Ba2FeOsO6", "space_group": "R-3m", "property": "band gap", "method": {"name": "HSE06, without phonons or spin–orbit coupling", "program": "dft", "known_error": "In our tests on 44 magnetic insulators of 3d metals, HSE06 missed the measured gap, mostly an edge of absorption, by 0.7 eV on average, and was usually too wide."}, "notes": ["The least direct gap is taken within one spin.", "Spin–orbit coupling, which is left out, may change this gap.", "An atomic sphere holds only a third to three quarters of a 4d or 5d ion's spin.", "Coordinates of k are in the reciprocal axes of the conventional cell.", "The remaining notes are on the crystal's structure and ground state.", "The magnetic orders were compared without spin–orbit coupling, which is strong on Os, and can change which is lowest.", "r²SCAN+U can choose the wrong magnetic order, or give one to a crystal that really has none."], "caution": "Some of these results are doubtful; see the notes after them.", "structure": {"cell": {"a": 5.771, "c": 28.448}, "sites": [["Ba", "6c", 0, 0, 0.1286], ["Ba", "6c", 0, 0, 0.2837], ["Fe", "6c", 0, 0, 0.4057], ["Os", "3a", 0, 0, 0], ["Os", "3b", 0, 0, 0.5], ["O", "18h", 0.1535, 0.8465, 0.4572], ["O", "18h", 0.1611, 0.8389, 0.0392]], "relaxed_in": "r²SCAN+U (U = 2.5 eV on Fe)", "starting_structure": "a calculated one from the Alexandria database"}, "values": {"band_gap_eV": 2.22, "gap_type": "between opposite spins", "valence_top_at": "zone-boundary point k = (0, 0.5, 1)", "conduction_bottom_at": "Γ", "least_direct_gap_eV": 2.63, "least_direct_gap_at": "zone-boundary point k = (0, 0.5, 1)", "band_gap_with_spin_orbit_eV": null, "sizes_of_the_largest_moments_within_atomic_spheres_μB": {"Fe": 3.92, "Os": 1.36}}, "ground_state": {"method": "r²SCAN+U", "program": "dft", "energy_above_hull_meV_per_atom": 7, "band_gap_eV": 1.03, "band_gap_with_spin_orbit_eV": 0.89, "magnetic_order": "ferrimagnetic"}, "notes_on_the_results": {"notes": ["The valence top is in the minority spin, and the conduction bottom in the other.", "HSE06 can hold up moments and open a false gap in a compound of a 4d or 5d metal that is really a metal, as many ruthenates and molybdates are.", "HSE06 with spin–orbit coupling isn't set up here for magnets. The change that the coupling makes in r²SCAN+U would leave a gap of 2.08 eV, but what it does to this partly filled shell there needn't hold in HSE06.", "The remaining notes are on the crystal's structure and ground state.", "The crystal lies 7 meV per atom above another structure of this formula, one from our own calculations in space group Fm-3m."]}, "run_times": {"this_property": ["HSE06 single point (20 atoms, 32 k-points, spin-polarised): 25 s on 16 vCPUs (Intel Xeon)."]}}